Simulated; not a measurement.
{"formula": "Na2CoHfF8", "space_group": "Cmmm", "property": "relaxed structure and formation energy", "method": {"name": "r²SCAN+U (U = 2.3 eV on Co)", "program": "dft", "known_error": "On oxides and halides with a U in our tests, it missed measured formation enthalpies by 0.03 eV per atom and volumes by 1% on average. Its competing phases and elements may have used any of our builds. Put on one zero, their energies agreed within 0.13 meV per atom in nine of ten, but about one magnetic run in fifty ended in another state."}, "notes": ["A learned potential took the relaxation's first steps, and DFT finished it. No distortion of lower symmetry was looked for, except any that an order of spins or orbitals brings, so the crystal may be unstable against one.", "The values with spin–orbit coupling rest on a further run, with no atom moved and the spins started along c. All the others leave it out.", "The hull is built from a list of measured and predicted phases of these elements, in the same method. Most of those were relaxed by a learned potential and then loosely by DFT, which in a few left the potential's cell as it was.", "The energies of the metals with a U, and of O₂, F₂ and Cl₂, each have a shift that is fitted to measured formation enthalpies.", "In our tests on fluorides of Cr and Co, the method favoured the metal's higher valence by about 0.2 eV per metal atom, which bears on the energy above the hull.", "A label such as F1 counts that element's sites, in the structure's order.", "The formation energy is relative to bcc Na, Co's fitted energy, hcp Hf and F₂'s fitted energy.", "Our list of phases has no other structure of this formula, so none was compared.", "In our tests on five chlorides and bromides, the gap in r²SCAN with a U was up to 1.5 eV too narrow. We have tested no fluoride, whose gap may be several eV too narrow.", "r²SCAN+U can choose the wrong magnetic order, or give one to a crystal that really has none."], "caution": "Some of these results are doubtful; see the notes after them.", "values": {"formation_energy_eV_per_atom": -3.276, "energy_above_hull_meV_per_atom": 73, "band_gap_eV": 3.75, "gap_is_direct": false, "least_direct_gap_eV": 3.78, "density_g_per_cm3": 4.36, "volume_Å3_per_atom": 13.8, "magnetic_order": "ferromagnetic", "kind_of_order_is_decided_in_this_method": false, "net_moment_μB_per_formula_unit": 3.0, "formation_energy_with_spin_orbit_eV_per_atom": -3.274, "band_gap_with_spin_orbit_eV": 3.75, "dimensions_of_bonding": 3, "is_polar": false, "nearest_neighbours_Å": {"Co–F": 1.89, "Hf–F": 1.99, "Na–F": 2.21}, "neighbours": {"Na": "6 F (2 at 2.21, 2 at 2.28 and 2 at 2.31 Å) [NaF₆ octahedron, angles 81 to 94°]", "Co": "6 F (2 at 1.89 and 4 at 2.21 Å, the nearest two 180° apart) [CoF₆ octahedron, uneven bonds, angles 73 to 107°]", "Hf": "6 F (2 at 1.99 and 4 at 2.02 Å) [HfF₆ octahedron, angles 82 to 98°]", "F1": "1 Co at 1.89 Å and 2 Na at 2.21 Å", "F2": "1 Hf at 1.99 Å and 2 Na at 2.28 Å", "F3": "1 Hf at 2.02 Å, 1 Co at 2.21 Å and 1 Na at 2.31 Å"}, "shortest_distances_of_other_pairs_Å": {"Na–Na": 3.11, "Co–Hf": 3.3, "Na–Co": 3.8, "Na–Hf": 3.88}, "lowest_mixture_of_other_formulas": [{"formula": "Na5Hf2F13", "space_group": "C2/m", "share_of_atoms": 0.521, "formation_energy_eV_per_atom": -3.619, "structure_is_from": "the Materials Project"}, {"formula": "CoF2", "space_group": "P4_2/mnm", "share_of_atoms": 0.25, "formation_energy_eV_per_atom": -2.363, "structure_is_from": "the Materials Project"}, {"formula": "Na7Hf6F31", "space_group": "R3", "share_of_atoms": 0.229, "formation_energy_eV_per_atom": -3.809, "structure_is_by_analogy": true}], "energy_above_that_mixture_meV_per_atom": 73}, "structure": {"cell": {"a": 6.931, "b": 7.249, "c": 6.594}, "sites": [["Na", "4k", 0, 0, 0.2358], ["Co", "2b", 0.5, 0, 0], ["Hf", "2c", 0.5, 0, 0.5], ["F", "4g", 0.2268, 0, 0], ["F", "4h", 0.2129, 0, 0.5], ["F", "8n", 0, 0.3176, 0.2691]], "relaxed_in": "r²SCAN+U (U = 2.3 eV on Co)", "before_relaxation": {"source": "a calculated one from the Alexandria database", "space_group": "Cmmm", "cell": {"a": 7.025, "b": 7.426, "c": 6.668}, "sites": [["Na", "4k", 0, 0, 0.2367], ["Co", "2b", 0.5, 0, 0], ["Hf", "2c", 0.5, 0, 0.5], ["F", "4g", 0.229, 0, 0], ["F", "4h", 0.2158, 0, 0.5], ["F", "8n", 0, 0.3201, 0.2718]]}}, "notes_on_the_results": {"notes": ["Another state ties with parallel spins, which are shown by convention.", "The lowest orders that were compared lie within 1 meV per magnetic atom of each other, so in this method the crystal would order only below about 10 K, if at all, unless other pairs of spins couple more strongly.", "Through its 6 F, Na shares edges with 2 Na, and corners with 4 Co and 4 Hf. Through its 6 F, Co shares edges with 2 Hf, and corners with 8 Na. Through its 6 F, Hf shares edges with 2 Co, and corners with 8 Na.", "The magnetic order is undecided, since the lowest states are too close to rank with confidence.", "Occupations of the d shells' natural orbitals, out of 1 for each spin, with U = 2.3 eV on Co: Co, majority 1.00 × 4, 0.98 and minority 1.00, 0.99, 0.11, 0.05 × 2.", "The electrons with a U may settle in several states, and this is the lowest that a search found in this cell.", "The band gap is indirect, from Γ to the zone-boundary point k = (0, 1, 0). Both edges of the gap belong to the minority spin. The least direct gap within one spin lies at the zone-boundary point k = (0, 1, 0). Here k is in the reciprocal axes of the conventional cell."]}, "run_times": {"relaxation_and_ground_state": ["The learned potential PET-OMat, first guess at the structure, which DFT may not use (12 atoms): 11 s on 4 vCPUs (Intel Xeon).", "r²SCAN+U single point, 15 runs: from 13 s (12 atoms, 32 k-points, spin-polarised, light settings) to 70 s (24 atoms, 32 k-points, spin-polarised, light settings) on 4 vCPUs (Intel Xeon), summing to 8.9 min.", "r²SCAN+U single point (24 atoms, 128 k-points, spin-polarised): 42 s on 16 vCPUs (Intel Xeon).", "r²SCAN+U search for the lowest filling of the orbitals, 2 runs (12 atoms, 3×3×3 k-mesh, spin-polarised, light settings): 23 to 86 s each on 4 vCPUs (Intel Xeon).", "r²SCAN+U relaxation (12 atoms, 60 k-points, spin-polarised, 6 steps): 22 s on 16 vCPUs (AMD EPYC).", "r²SCAN+U single point with band energies, 2 runs (12 atoms, 256 k-points, spin-polarised): 14 s (bands at 16 k-points) and 25 s (bands at 64 k-points) on 16 vCPUs (Intel Xeon).", "r²SCAN+U single point with band energies (12 atoms, 32 k-points, bands at 14 k-points, spin-polarised): 17 s on 4 vCPUs (Intel Xeon).", "r²SCAN+U+SOC single point with band energies (12 atoms, 32 k-points, bands at 14 k-points): 17 s on 16 vCPUs (Intel Xeon).", "Together these used 77 vCPU-minutes."]}}